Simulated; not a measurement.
{"formula": "LaNi2Ir", "space_group": "R3m", "property": "Bader charges", "method": {"name": "r²SCAN, with Bader's analysis of the density", "program": "our DFT code", "known_error": "In our tests on over 100 crystals, our DFT code's and VASP's mean charges of an element differed by 0.01 e in the median, and by about 0.3 e at most, in perchlorates, where our DFT code's match a calculation with all the electrons."}, "notes": ["Sites are numbered by element in the order of the structure's list, and are given only where an element's atoms differ by 0.05 e or more.", "A Bader charge is not an oxidation state: in a salt it's usually smaller, and in an alloy it also counts how the atoms share the space.", "Our own script averages the atoms' charges, and gives any maximum of the density on a bond between two like atoms of a non-metal or metalloid to those atoms.", "Electrons between the atoms, as in an electride, count as an atom's unless the density has a maximum there.", "The values leave out spin–orbit coupling."], "values": {"mean_charges_e": {"La": 1.54, "Ni": -0.23, "Ir": -1.07}, "charges_of_unlike_sites_e": {"Ni1": -0.28, "Ni2": -0.19}, "mean_basin_volumes_Å3": {"La": 22.7, "Ni": 15.2, "Ir": 22.4}}, "structure": {"cell": {"a": 4.234, "c": 14.585}, "sites": [["La", "3a", 0, 0, 0], ["Ni", "3a", 0, 0, 0.1814], ["Ni", "3a", 0, 0, 0.4886], ["Ir", "3a", 0, 0, 0.8132]], "relaxed_in": "r²SCAN", "starting_structure": "a calculated one from the Alexandria database"}, "ground_state": {"method": "r²SCAN", "program": "our DFT code", "energy_above_hull_meV_per_atom": 80, "magnetic_order": "none"}, "run_times": {"this_property": ["Our DFT code, r²SCAN single point with Bader charges (4 atoms, 3,125 k-points): 55 s on 4 vCPUs (Intel Xeon)."]}}